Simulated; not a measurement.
{"formula": "SrLaInO4", "space_group": "Pca2_1", "property": "point defect", "of": {"defect": "In on La's site"}, "method": {"name": "r²SCAN supercell at one k-point, searched from several starting structures in PBEsol, relaxed in VASP, given its energies by single points in our DFT code, corrected for its size, and set against HSE06's band edges", "program": "VASP 6.6.1 for the supercells' structures, with our DFT code for their energies, our DFT code for the band edges and the permittivity, and pydefect 0.10.1 for the correction", "known_error": "This sort of defect wasn't checked systematically, but donors' levels deeper than 0.1 eV were 0.4 eV from measured ones on average, and anion vacancies' 0.6 eV, and localised holes were up to 0.8 eV too deep; formation energies were 0.5 eV off for Schottky and Frenkel pairs, nearly all in halides, and a like calculation of neutral oxygen vacancies was 0.8 eV off. All those tests but the oxygen vacancies' had VASP's energies for the supercells, and not our DFT code's. The cells weren't relaxed again in our DFT code, which would usually change the energies only slightly. A capture's relaxation and emission peak are more sensitive to that."}, "notes": ["Charges from +2 to −2 were calculated, in a supercell of 112 atoms whose images lie 11.9 Å apart. There, at one mean-value k-point, away from Γ, VASP relaxed 19 defect structures with PBEsol, and then, with r²SCAN, the best at each charge that the defect held. A relaxation stops, often at its first step in the second functional, once it is predicted to gain under 4 meV more in the first or 8 meV in the second, and that gain is counted. One that runs out of steps may have up to 50 meV left. The size correction (after Kumagai and Oba) uses a static permittivity of 17.6 to 17.9 by axis.", "An electron that might trap itself beside it wasn't sought. Only the nearest neighbours are listed, so longer bonds may be left out. HSE06 often makes so wide a gap too narrow, by a few tenths of an eV or, in the widest, by over 2 eV, so levels may lie further from one edge or both than is given, and one just inside the true gap may be missed. The edges' error also passes into the formation energies of charged states, and of those with a shallow or localised carrier.", "The remaining notes are on the crystal's structure and ground state.", "The gap in r²SCAN is typically 20 to 30% too narrow, by our tests."], "caution": "Some of these results are doubtful; see the notes after them.", "structure": {"cell": {"a": 12.557, "b": 5.945, "c": 5.86}, "sites": [["Sr", "4a", 0.1477, 0.2067, 0], ["La", "4a", 0.146, 0.6932, 0.4808], ["In", "4a", 0.0005, 0.2461, 0.4895], ["O", "4a", 0.0281, 0.46, 0.7804], ["O", "4a", 0.0324, 0.9511, 0.69], ["O", "4a", 0.1696, 0.3008, 0.4138], ["O", "4a", 0.1744, 0.7756, 0.0823]], "relaxed_in": "r²SCAN", "starting_structure": "a calculated one from the Materials Project"}, "values": {"host_band_gap_eV": 4.31, "stable_charges": null, "transition_levels": [{"charges": "+1/0", "above_valence_band_eV": null, "below_conduction_band_eV": null}, {"charges": "0/-2", "above_valence_band_eV": 3.34, "below_conduction_band_eV": 0.97}], "formation_energy_with_fermi_level_at_valence_band_top_eV": {"+2": null, "+1": 0.22, "0": 0.86, "-1": 4.69, "-2": 7.54}, "formation_energy_with_fermi_level_in_mid_gap_eV": 0.86, "growth_for_these_energies": {"favours_the_defect": "most", "chemical_potentials_from_elements_at_0_K_eV": {"In": 0.0, "La": -4.33}, "in_equilibrium_with": ["the phases into which the crystal would decompose, in its place", "solid La₂O₃ from the Materials Project", "solid SrO from the Materials Project", "solid SrIn₂O₄ from the Materials Project"]}, "unpaired_electrons": {"+1": 1, "0": 0, "-2": 0}, "capture_of_a_carrier": {"charge_before": -2, "captures": "hole", "zero_phonon_line_eV": 2.85, "relaxation_energy_eV": 1.27, "mean_phonon_energy_meV": 37, "huang_rhys_factor": 34.0, "classical_barrier_to_nonradiative_capture_eV": 0.49, "emission_peak_if_radiative_eV": 1.58, "emission_width_at_300_K_eV": 0.65}}, "ground_state": {"method": "r²SCAN", "program": "our DFT code", "energy_above_hull_meV_per_atom": 35, "magnetic_order": "none"}, "notes_on_the_results": {"notes": ["Aligned by the mean electrostatic potential, HSE06's valence-band top lies 0.64 eV below r²SCAN's, and its conduction-band bottom 0.17 eV above r²SCAN's, whose gap is 3.50 eV with the supercell's settings. Unless it is said below, a deep level stays put while those edges move, so its depth changes by that edge's shift.", "The formation energies and levels are from single points in our DFT code with r²SCAN, at the same k-point, on the structures that VASP relaxed: the perfect cell's and the defect's at charges of +2, 0, −1 and −2, and also as the trapped hole distorts it. The elements' energies are our DFT code's too, as the chemical potentials are. The structures, the spins, the orbitals that decide which states count and the relaxation that follows a capture are VASP's. So are r²SCAN's own gap and band edges above, and the energy by which the perfect crystal traps a carrier, which therefore compares only roughly with the energies here.", "At the level (+1/0) the hole is localised on a pair of O that were 2.88 Å apart. Its energy is taken from the orbital that it empties, in the distorted cell with that orbital filled, since r²SCAN would spread it out, and moves with the valence-band top from r²SCAN to HSE06. The level (0/−2) takes more than one electron at once (negative U), and there the charge −1 lies 0.49 eV higher.", "At a charge of 0, it has 6 O at 2.15 to 2.71 Å, where La had 6 O at 2.38 to 2.68 Å. At a charge of −2, it has 2 O at 2.33 to 2.39 Å, where La had 6 O at 2.38 to 2.68 Å (of which 4 O are now 2.93 to 3.47 Å away), and lies 0.3 Å off the site, and one O atom has moved 0.9 Å away from the defect's site. At a charge of +1 the defect has the localised hole. It is shared by two O, which close from 2.88 to 2.42 Å and hold 49% and 40% of its orbital.", "At a charge of +2 it or the atoms near it can rearrange, but the best such structure that was found didn't come out stable: it has 6 O at 2.09 to 2.77 Å, where La had 6 O at 2.38 to 2.68 Å (of which 1 O is now 3.77 Å away), and lies 0.9 Å off the site, and one O atom has moved 1.2 Å towards the defect's site, and two O have formed a bond of 1.53 Å.", "These energies put the crystal 35 meV per atom above its competing phases of other formulas, so it is taken as level with them, which narrows the chemical potentials' range or fixes them.", "At a charge of −2 the defect can capture a hole from the valence-band top, which frees 2.85 eV. The atoms then move, by 8.2 amu^½ Å in mass-weighted distance, and give 1.27 eV to phonons, so the emission peaks at 1.58 eV. Of that relaxation, 0.29 eV is the correction for the cell's size, mostly for the ions' polarisation beyond it. The motion and its forces are only those within the cell. By the forces that set off that motion, the phonons' mean energy is 37 meV, and so the Huang–Rhys factor is 34. That makes the band 0.51 eV wide at half its height in the cold, and 0.65 eV at 300 K. The two states' parabolas cross 0.49 eV up, which is the classical barrier to capture without light. Any error in HSE06's gap passes into these energies. This capture is at the level (−1/−2), 2.85 eV above the valence-band top and 1.46 eV below the conduction-band bottom. That isn't among the levels above, since the state at a charge of −1 misses being stable by 0.49 eV where it comes nearest. In that state, with one unpaired electron and 37% of the atoms' spin on one In, it has 4 O at 2.27 to 2.40 Å, where La had 6 O at 2.38 to 2.68 Å (of which 2 O are now 3.00 to 3.10 Å away). Stiff modes rule the phonons' mean energy, so the Huang–Rhys factor is a lower bound. The hole is taken from its band's edge, though by this method it first traps itself in this crystal, by 0.48 eV, which would lower the zero-phonon line by as much. In our tests in GaN, this method's emission peaks were 0.15 to 0.9 eV too low.", "By this method a hole also traps itself in the perfect crystal, by 0.48 eV, so no more than the rest of its depth binds it to the defect.", "O₂ is taken as no richer than at 1000 K and 1 bar, and all else is at 0 K. With the Fermi level less than 0.54 eV below the conduction-band bottom its energy is below zero, so it would form until it had pushed the Fermi level back.", "With two or more holes, this defect may have a lower structure than the search found, since the atoms around it can then bond or move in more ways than were tried. So the values that this is likeliest to change aren't given, and the others are for the structures that were found."]}, "run_times": {"this_property": ["Our DFT code, r²SCAN single point (28 atoms, 24 k-points): 27 s on 4 vCPUs (Intel Xeon 6975P-C).", "Our DFT code, HSE06 single point with band energies (28 atoms, 18 k-points, bands at 1 k-point): 2.5 min on 16 vCPUs (AMD EPYC).", "Our DFT code, r²SCAN single point with band energies (28 atoms, 75 k-points, bands at 4 k-points): 16 s on 4 vCPUs (AMD EPYC 9R05).", "Our DFT code, r²SCAN DFPT Γ-point phonons, permittivity and Born charges with their ground state (28 atoms, 24 k-points, further k-points of its own for the field's response): 7.1 min on 4 vCPUs (Intel Xeon 6975P-C).", "pydefect, finite-size charge corrections, 28 runs: 2 to 14 s each on 4 vCPUs, summing to 89 s.", "Our DFT code, r²SCAN single point, 6 runs (112 atoms, 1 k-point): from 42 s to 2.5 min (spin-polarised, charged cell) on 4 vCPUs (Intel Xeon), summing to 8.1 min.", "Our DFT code, r²SCAN single point with band energies (28 atoms, 75 k-points, bands at 14 k-points): 69 s on 4 vCPUs (Intel Xeon).", "Its runs, timed or not, include those on the perfect crystal, and any on an element, but not those behind its hull of competing phases."]}}